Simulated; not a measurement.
{"material": "P4/nmm HfSiS(001) on P4/mmm NbRu(101)", "family": "joints between two conductors", "design": {"substrate": "NbRu", "film": "HfSiS", "fit": 1}, "method": "One abrupt interface between two stoichiometric slabs in vacuum, at 0 K, with the film strained to the substrate. Indices are on the axes of each space group's standard setting. Each crystal was relaxed beforehand in r²SCAN+rVV10 in VASP. The learned potential PET-MAD ranked its faces and endings, and with D3 chose the arrangement, and but for magnetic metals and some other magnets set the film's thinning and inner displacements and each slab's far face, which DFT holds as they are. r²SCAN+rVV10 in our DFT code (PAW, 480 eV, dipole correction) relaxed up to 6 Å on each side of the interface, and the same atoms of each slab alone, for up to three pairs of endings. The values are those of the pair with the highest work of separation less the cost of its two cuts, which is the potential's less what the bare slabs gain in DFT.", "check_against_measurements": {"summary": "The works were compared with published values for 30 pairs. The 6 pairs of solid elements, whose values rest on estimated surface energies, were 0.27 J/m² off (root mean square), but the 24 of a metal on a carbide, nitride or boride, mostly measured as liquid drops and then raised by 28% (the median by which the solid metals' calculated surface energies exceed their liquids' measured surface tensions), were 1.3 J/m² too high on average, and their differences hardly beat predicting none (1.15 against 1.26 J/m²). The work functions of 41 faces, nearly all of elements, were 0.31 eV off, and 0.11 eV too low on average. Works between other compounds, and the distance, are unchecked. About a fifth of the library was added after this comparison: most of its magnets, ordered alloys and semimetals, every crystal of over 24 atoms, and those with Pr, Nd or a noble gas.", "properties": {"work of separation": {"bar": "missed, with an error in a change of 1.18 J/m², against a bar of 0.45 and 1.44 for predicting no change", "least_change_taken_as_resolved": "1.45 J/m²"}, "contact potential": {"bar": "missed, with an error in a change of 0.41 eV, against a bar of 0.30 and 0.82 for predicting no change", "least_change_taken_as_resolved": "0.45 eV"}}}, "warnings": ["Nothing tests how far the two crystals would react in time, or whether this interface could be grown. Other faces, endings or oxygen contents can give very different values."], "caution": "Some of these results are doubtful; see the notes after them.", "substrate": {"formula": "NbRu", "space_group": "P4/mmm", "lattice_lengths_A": [3.039, 3.039, 3.399], "face": "(101)", "cells_in_the_ending": 1, "outer_planes_before_relaxing": "NbRu, NbRu at 2.3 Å", "on_the_relaxed_bare_face": "each element's outermost atom lies at a depth of 0.0 Å for Nb and 0.3 Å for Ru", "bare_work_function_eV": 4.5}, "film": {"formula": "HfSiS", "space_group": "P4/nmm", "lattice_lengths_A": [3.515, 3.515, 7.999], "face": "(001)", "cells_in_the_ending": 1, "outer_planes_before_relaxing": "S, Hf at 0.9 Å", "on_the_relaxed_bare_face": "each element's outermost atom lies at a depth of 0.0 Å for S, 1.1 Å for Hf and 3.2 Å for Si", "note": "The lattice lengths are the unstrained crystal's, and the bare levels the strained film's.", "bare_work_function_eV": 4.71}, "fit": "6 cells of HfSiS(001) on 5 of NbRu(101), with [120] along [12-1], in 69.3 Å² and 132 atoms; the film is strained by −3.3% and −3.3% in the plane and +3.9% along its normal", "values": {"work_of_separation_J_per_m2": 1.98, "shortest_distance_across_A": 2.4, "contact_potential_eV": 0.21}, "standard_errors": {}, "definitions": {"work_of_separation_J_per_m2": "The energy to part the interface into two relaxed slabs, with the film still strained.", "shortest_distance_across_A": "The shortest distance between an atom of the substrate and one of the film.", "contact_potential_eV": "The film's work function less the substrate's, on the bare faces that join."}, "search": ["the learned potential PET-MAD, with D3's dispersion, relaxed 32 placings, and has a work of separation of 2.32 J/m² for this one", "NbRu ends, before relaxing and in one cell of its face, in NbRu, NbRu at 2.3 Å", "HfSiS ends, before relaxing and in one cell of its face, in S, Hf at 0.9 Å"], "other_endings": [], "bonding": "shortest distance across 2.40 Å (S–Ru, the film's atom first); contacts within 1.17 times their covalent radii and 0.7 Å of both atoms' shortest: S–Ru 4.3 per nm² at 2.40–2.85 Å, S–Nb 13.0 per nm² at 2.41–2.93 Å, Hf–Ru 2.9 per nm² at 3.50–3.60 Å", "structure": {"cell_A": [[-6.077, 4.559, 0.0], [-3.039, -9.118, 0.0], [0.0, 0.0, 43.2]], "symbols": "Nb Ru Nb Ru Nb Ru Nb Ru Nb Ru Nb Ru Nb Ru Nb Ru Nb Ru Nb Ru Nb Ru Nb Ru Nb Ru Nb Ru Nb Ru Nb Ru Nb Ru Nb Ru Nb Ru Nb Ru Nb Ru Nb Ru Nb Ru Nb Ru Nb Ru Nb Ru Nb Ru Nb Ru Nb Ru Nb Ru S Hf Si Si Hf S S Hf Si Si Hf S S Hf Si Si Hf S S Hf Si Si Hf S S Hf Si Si Hf S S Hf Si Si Hf S S Hf Si Si Hf S S Hf Si Si Hf S S Hf Si Si Hf S S Hf Si Si Hf S S Hf Si Si Hf S S Hf Si Si Hf S", "substrate_atoms": 60, "positions_from_the_learned_potential_A": [[-6.08, -1.45, 7.57], [-4.55, -3.73, 7.8], [-6.08, -3.74, 9.87], [-4.56, -1.45, 9.78], [-6.08, -1.52, 12.12], [-4.56, -3.8, 12.12], [-6.25, -3.99, 14.43], [-4.53, -1.56, 14.25], [-6.08, -2.04, 16.5], [-4.52, -4.31, 16.78], [-6.14, -4.19, 19.09], [-4.53, -1.87, 18.69], [-6.08, 3.11, 7.57], [-4.55, 0.83, 7.8], [-6.08, 0.82, 9.87], [-4.56, 3.11, 9.78], [-6.08, 3.04, 12.12], [-4.56, 0.76, 12.12], [-6.03, 0.56, 14.37], [-4.49, 2.61, 14.51], [-6.02, 2.6, 16.7], [-4.5, 0.31, 16.63], [-6.06, 0.23, 18.85], [-4.47, 2.43, 18.74], [-3.04, -1.45, 7.57], [-1.51, -3.73, 7.8], [-3.04, -3.74, 9.87], [-1.52, -1.45, 9.78], [-3.04, -1.52, 12.12], [-1.52, -3.8, 12.12], [-3.23, -3.95, 14.42], [-1.5, -1.92, 14.48], [-3.07, -1.97, 16.65], [-1.51, -4.23, 16.61], [-3.12, -4.33, 19.01], [-1.53, -2.19, 18.74], [-6.08, -6.01, 7.57], [-1.51, 0.83, 7.8], [-3.04, 0.82, 9.87], [-4.56, -6.01, 9.78], [-6.08, -6.08, 12.12], [-1.52, 0.76, 12.12], [-2.74, 0.52, 14.4], [-4.55, -6.17, 14.28], [-5.94, -6.56, 16.68], [-1.47, 0.15, 16.82], [-2.87, 0.27, 19.06], [-4.44, -6.62, 18.69], [-3.04, -6.01, 7.57], [-7.59, -3.73, 7.8], [-3.04, -8.3, 9.87], [-7.6, -1.45, 9.78], [-3.04, -6.08, 12.12], [-7.6, -3.8, 12.12], [-2.94, -8.64, 14.41], [-7.61, -1.51, 14.23], [-2.98, -6.64, 16.49], [-7.54, -4.4, 16.84], [-8.98, -4.37, 19.09], [-7.55, -1.94, 18.57], [-6.84, -2.0, 35.63], [-6.08, 0.28, 34.6], [-5.32, -1.24, 32.47], [-7.6, -0.48, 32.47], [-6.84, -2.01, 30.32], [-6.08, 0.27, 29.35], [-6.84, -2.0, 27.3], [-6.08, 0.28, 26.34], [-5.32, -1.25, 24.2], [-7.6, -0.48, 24.2], [-6.81, -2.02, 22.05], [-6.08, 0.28, 21.25], [-5.32, 2.56, 35.63], [-7.6, -4.28, 34.6], [-6.84, -5.8, 32.47], [-6.08, 4.07, 32.47], [-5.32, 2.55, 30.32], [-7.6, -4.29, 29.35], [-5.32, 2.55, 27.3], [-7.6, -4.28, 26.34], [-6.85, -5.81, 24.19], [-6.09, 4.09, 24.18], [-5.35, 2.58, 22.05], [-7.59, -4.28, 21.16], [-3.8, -8.08, 35.63], [-3.04, -5.8, 34.6], [-8.36, -2.76, 32.47], [-4.56, -6.56, 32.47], [-3.8, -8.09, 30.32], [-3.04, -5.81, 29.35], [-3.8, -8.08, 27.3], [-3.04, -5.8, 26.34], [-8.35, -2.76, 24.19], [-4.56, -6.56, 24.19], [-3.84, -8.05, 22.04], [-2.98, -5.8, 21.06], [-5.32, -5.04, 35.63], [-4.56, -2.76, 34.6], [-3.8, -4.28, 32.47], [-6.08, -3.52, 32.47], [-5.32, -5.05, 30.32], [-4.56, -2.77, 29.35], [-5.32, -5.04, 27.3], [-4.56, -2.76, 26.34], [-3.8, -4.28, 24.19], [-6.08, -3.53, 24.18], [-5.28, -5.07, 22.05], [-4.51, -2.84, 20.92], [-2.28, -3.52, 35.63], [-1.52, -1.24, 34.6], [-6.84, 1.8, 32.47], [-3.04, -2.0, 32.47], [-2.28, -3.53, 30.32], [-1.52, -1.25, 29.35], [-2.28, -3.52, 27.3], [-1.52, -1.24, 26.34], [-6.84, 1.81, 24.2], [-3.04, -2.0, 24.19], [-2.27, -3.51, 22.05], [-1.57, -1.17, 20.93], [-3.8, -0.48, 35.63], [-3.04, 1.8, 34.6], [-2.28, 0.28, 32.47], [-4.56, 1.03, 32.47], [-3.8, -0.49, 30.32], [-3.04, 1.79, 29.35], [-3.8, -0.48, 27.3], [-3.04, 1.79, 26.34], [-2.29, 0.28, 24.18], [-4.57, 1.03, 24.2], [-3.81, -0.5, 22.06], [-3.14, 1.8, 21.05]], "relaxed_positions_A": [[-6.08, -1.45, 7.57], [-4.55, -3.73, 7.8], [-6.08, -3.74, 9.87], [-4.56, -1.45, 9.78], [-6.08, -1.52, 12.12], [-4.56, -3.8, 12.12], [-6.35, -4.09, 14.4], [-4.55, -1.86, 14.42], [-6.18, -2.06, 16.59], [-4.56, -4.26, 16.68], [-6.19, -4.28, 19.06], [-4.55, -1.89, 18.78], [-6.08, 3.11, 7.57], [-4.55, 0.83, 7.8], [-6.08, 0.82, 9.87], [-4.56, 3.11, 9.78], [-6.08, 3.04, 12.12], [-4.56, 0.76, 12.12], [-5.94, 0.45, 14.4], [-4.5, 2.57, 14.49], [-6.0, 2.53, 16.72], [-4.5, 0.22, 16.67], [-6.05, 0.2, 18.91], [-4.47, 2.34, 18.73], [-3.04, -1.45, 7.57], [-1.51, -3.73, 7.8], [-3.04, -3.74, 9.87], [-1.52, -1.45, 9.78], [-3.04, -1.52, 12.12], [-1.52, -3.8, 12.12], [-3.12, -4.03, 14.41], [-1.49, -2.02, 14.53], [-3.06, -2.0, 16.73], [-1.52, -4.24, 16.62], [-3.14, -4.4, 19.02], [-1.53, -2.26, 18.82], [-6.08, -6.01, 7.57], [-1.51, 0.83, 7.8], [-3.04, 0.82, 9.87], [-4.56, -6.01, 9.78], [-6.08, -6.08, 12.12], [-1.52, 0.76, 12.12], [-2.75, 0.39, 14.4], [-4.56, -6.18, 14.24], [-5.91, -6.63, 16.59], [-1.46, 0.07, 16.84], [-2.85, 0.27, 19.1], [-4.5, -6.6, 18.66], [-3.04, -6.01, 7.57], [-7.59, -3.73, 7.8], [-3.04, -8.3, 9.87], [-7.6, -1.45, 9.78], [-3.04, -6.08, 12.12], [-7.6, -3.8, 12.12], [-3.04, -8.69, 14.4], [-7.59, -1.59, 14.23], [-3.01, -6.71, 16.45], [-7.55, -4.45, 16.81], [-8.94, -4.36, 19.1], [-7.62, -1.91, 18.63], [-6.81, -2.04, 35.75], [-6.05, 0.24, 34.72], [-5.29, -1.28, 32.58], [-7.57, -0.52, 32.58], [-6.81, -2.04, 30.43], [-6.05, 0.24, 29.47], [-6.81, -2.04, 27.41], [-6.05, 0.24, 26.45], [-5.29, -1.29, 24.3], [-7.57, -0.52, 24.29], [-6.8, -2.05, 22.13], [-6.05, 0.24, 21.32], [-5.29, 2.52, 35.75], [-7.57, -4.32, 34.72], [-6.81, -5.84, 32.58], [-6.05, 4.04, 32.58], [-5.29, 2.52, 30.43], [-7.57, -4.32, 29.47], [-5.29, 2.52, 27.41], [-7.57, -4.32, 26.45], [-6.82, -5.85, 24.28], [-6.05, 4.05, 24.27], [-5.3, 2.53, 22.12], [-7.56, -4.32, 21.19], [-3.77, -8.12, 35.75], [-3.01, -5.84, 34.72], [-8.33, -2.8, 32.58], [-4.53, -6.6, 32.58], [-3.77, -8.12, 30.43], [-3.01, -5.84, 29.47], [-3.77, -8.12, 27.41], [-3.01, -5.84, 26.45], [-8.32, -2.79, 24.28], [-4.53, -6.6, 24.29], [-3.8, -8.09, 22.13], [-2.97, -5.81, 21.12], [-5.29, -5.08, 35.75], [-4.53, -2.8, 34.72], [-3.77, -4.32, 32.58], [-6.05, -3.56, 32.58], [-5.29, -5.08, 30.43], [-4.53, -2.8, 29.47], [-5.29, -5.08, 27.41], [-4.53, -2.8, 26.45], [-3.77, -4.32, 24.29], [-6.05, -3.57, 24.28], [-5.26, -5.11, 22.13], [-4.49, -2.87, 20.98], [-2.25, -3.56, 35.75], [-1.49, -1.28, 34.72], [-6.81, 1.76, 32.58], [-3.01, -2.04, 32.58], [-2.25, -3.56, 30.43], [-1.49, -1.28, 29.47], [-2.25, -3.56, 27.41], [-1.49, -1.28, 26.45], [-6.81, 1.77, 24.3], [-3.01, -2.04, 24.29], [-2.25, -3.54, 22.13], [-1.54, -1.21, 20.98], [-3.77, -0.52, 35.75], [-3.01, 1.76, 34.72], [-2.25, 0.24, 32.58], [-4.53, 1.0, 32.58], [-3.77, -0.52, 30.43], [-3.01, 1.76, 29.47], [-3.77, -0.52, 27.41], [-3.01, 1.76, 26.45], [-2.25, 0.24, 24.29], [-4.53, 0.99, 24.29], [-3.77, -0.54, 22.15], [-3.06, 1.74, 21.13]], "largest_force_eV_per_A": 0.063}, "notes_on_the_results": {"warnings": ["HfSiS has few states at its Fermi level, which its faces, strain or doping can therefore move, and it's calculated without spin–orbit coupling."]}, "run_times": ["structure search with the learned potential PET-MAD and D3 (132 atoms): 240 s on 16 vCPUs (AMD EPYC).", "r²SCAN+rVV10 relaxation of a slab in our DFT code, 3 runs (60 to 132 atoms): 80 to 654 s each on 16 vCPUs (AMD EPYC, Intel Xeon).", "r²SCAN+rVV10 single point of a slab in our DFT code (132 atoms): 560 s on 60 vCPUs (Intel Xeon).", "r²SCAN+rVV10 single point of a slab in our DFT code, 2 runs (60 to 72 atoms): 205 to 290 s each on 16 vCPUs (AMD EPYC, Intel Xeon)."]}